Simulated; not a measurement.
{"formula": "KAlP4O12", "space_group": "C2/m", "property": "band gap", "method": {"name": "HSE06, without phonons or spin–orbit coupling, but for the values that name the coupling", "program": "dft"}, "structure": {"cell": {"a": 16.679, "b": 12.236, "c": 5.076, "beta": 100.49}, "sites": [["K", "4i", 0.0914, 0, 0.749], ["Al", "4e", 0.25, 0.25, 0], ["P", "8j", 0.0779, 0.2237, 0.1644], ["P", "8j", 0.1907, 0.3787, 0.4703], ["O", "4g", 0, 0.2862, 0], ["O", "4i", 0.3393, 0, 0.6005], ["O", "8j", 0.0546, 0.1224, 0.2854], ["O", "8j", 0.1073, 0.3155, 0.3885], ["O", "8j", 0.1405, 0.2168, 0.9858], ["O", "8j", 0.2198, 0.37, 0.7644], ["O", "8j", 0.2498, 0.3459, 0.2949]], "relaxed_in": "r²SCAN", "starting_structure": "a measured one from the Crystallography Open Database"}, "values": {"band_gap_eV": 7.26, "gap_type": "direct", "valence_top_at": "Γ", "conduction_bottom_at": "Γ", "least_direct_gap_eV": 7.26, "band_gap_with_spin_orbit_eV": 7.26}, "ground_state": {"method": "r²SCAN", "program": "dft", "energy_above_hull_meV_per_atom": 0, "band_gap_eV": 6.16, "magnetic_order": "none"}, "notes_on_the_results": {"notes": ["Spin–orbit coupling doesn't change the gap in r²SCAN on this structure, and so is taken not to change HSE06's."], "on_the_method": {"known_error": "In our tests on 19 crystals other than halides to which it gave over 6 eV, HSE06 missed the measured gap, mostly an edge of absorption, by 0.65 eV on average, and was usually too narrow."}}, "run_times": {"this_property": ["HSE06 single point with band energies (36 atoms, 12 k-points, bands at 4 k-points): 35 s on 16 vCPUs (AMD EPYC).", "r²SCAN+SOC single point with band energies (36 atoms, 24 k-points, with a search for the band edges over many further k-points): 36 s on 16 vCPUs (AMD EPYC).", "Together these used 19 vCPU-minutes.", "Of these, the runs added for a study of the band edges with spin–orbit coupling (methods run: r²SCAN+SOC) used 9.6 vCPU-minutes.", "A calculation may also rest on runs that weren't added for it."]}}